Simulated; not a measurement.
{"formula": "InNbS2", "space_group": "P-6m2", "property": "plasma frequency and Fermi velocity", "method": {"name": "r²SCAN", "program": "The DFT code and BoltzTraP2 26.3.1", "known_error": "In our tests on 28 metals, its plasma frequencies missed the measured ones by 13% in the median and were mostly too high, most of all in the magnets Fe and FeSn, at 1.7 and 2.6 times the measured."}, "notes": ["BoltzTraP2 interpolated the bands from 480 irreducible k-points. The sums over the Fermi surface are at 300 K, without spin–orbit coupling. The plasma frequency is Drude's, unscreened. All electrons are taken to have one mean free path λ, which isn't calculated. Correlations that make electrons heavier are left out."], "values": {"plasma_frequency_eV": 3.13, "rms_fermi_velocity_1e5_m_per_s": 4.44, "resistivity_times_mean_free_path_1e-16_ohm_m2": 25.9, "lowest_plasma_frequency_eV": 2.57, "highest_plasma_frequency_eV": 3.38, "resistivity_times_mean_free_path_along_best_axis_1e-16_ohm_m2": 22.4, "resistivity_times_mean_free_path_along_worst_axis_1e-16_ohm_m2": 37.6}, "structure": {"cell": {"a": 3.324, "c": 8.716}, "sites": [["In", "1a", 0, 0, 0], ["Nb", "1d", "1/3", "2/3", 0.5], ["S", "2g", 0, 0, 0.3212]], "relaxed_in": "r²SCAN", "starting_structure": "a calculated one from the Materials Project"}, "ground_state": {"method": "r²SCAN", "program": "dft", "energy_above_hull_meV_per_atom": 0, "magnetic_order": "none"}, "notes_on_the_results": {"notes": ["The plasma frequency is 3.38 eV in the ab plane and 2.57 along c, with a root mean square of 3.13.", "The resistivity times λ is 22.4 × 10⁻¹⁶ Ω m² in the ab plane and 37.6 along c, with a harmonic mean of 25.9."]}, "run_times": {"this_property": ["r²SCAN single point with band energies, 5 runs (4 atoms, 720 k-points): from 7 s (bands at 96 k-points) to 17 s (bands at 320 k-points) on 4 vCPUs, summing to 61 s.", "BoltzTraP2, band interpolation and Boltzmann transport, 3 runs (4 atoms): from 6 s (3 bands, 96 irreducible k-points) to 11 s (4 bands, 480 irreducible k-points) on 4 vCPUs (AMD EPYC), summing to 24 s.", "Together these used 5.7 vCPU-minutes."]}}